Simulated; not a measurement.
{"material": "ZrRh₃ on Ga₂AsSb(001)", "family": "metallic compounds on III–V and II–VI semiconductors", "design": {"semiconductor": "Ga2AsSb", "face": "(001)", "contact": "ZrRh3"}, "name": "ZrRh₃ on Ga₂AsSb(001)", "semiconductor": "Ga2AsSb", "semiconductor_face": "(001)", "contact": "ZrRh3", "contact_structure": "relaxed from COD 1539035", "contact_space_group": "Pm-3m", "spin": "none, so any magnetic order is left out", "terminating_element": null, "segregated_element": null, "method": "Periodic cells of alternating semiconductor and contact, each with two interfaces and its own orientation of the contact, which takes the strain. The learned potential PET-MAD chose each cell's endings and arrangement. Our DFT code then relaxed all but the semiconductor's middle in r²SCAN (PAW, 480 eV). A barrier joins r²SCAN's Fermi level to the bulk's HSE06 band edges through the electrostatic potential in that middle, with spin–orbit coupling in the valence edge. It and the interface energy are means of the cell's two interfaces. The interface energy is against the bulk semiconductor and the strained contact, whose strain energy is the learned potential's, at the chemical potentials given, which are in the middle of any range that is left free, and against the pure element for any added atoms. That with no reservoir has each cell at the potentials that favour it least, of those that the two crystals allow with the difference between the two mixed elements held as given. A relaxation has settled once its forces are under 0.12 eV/Å and the next step promises under 0.03 eV, or once they are under 0.35 eV/Å and two steps have gained under 0.03 eV.", "check_against_measurements": {"summary": "This method failed its comparison with measurements on such contacts. Against 47 published barriers of cleanly laid contacts on III–V crystals, nearly all pure metals and two on an antimony-covered face, it was 0.30 eV off (root mean square), and 0.19 eV too low on average. The difference between two contacts on one crystal was 0.22 eV off, which is worse than the 0.17 eV of predicting none, though the difference between two semiconductors under one metal did beat that. These compounds, the ordered alloys and interface energies are unchecked. So these values are this method's, and aren't known to be a real contact's.", "properties": {}}, "notes": ["arsenic's chemical potential is against its layers as r²SCAN relaxed them, which lie much further apart than in grey arsenic", "every interface is clean and at 0 K; the search lets the outer 3 to 4 Å of each crystal mix, which for a reactive metal can take up most or all of the contact, as that may be only 11 Å thick", "the search is short and can miss the lowest arrangement, and the barriers have no image lowering or band bending", "the k-mesh is shifted to leave out the zone's centre, so states at a band's very edge aren't sampled; a negative barrier means that the Fermi level lies in the band, and its size is rough", "VASP supplied the band edges' small steps from the k-mesh to the true extrema, and the spin–orbit shift", "the two mixed elements' chemical potentials differ as the energies of formation of GaAs and GaSb do, or as nearly as the contact allows", "Ga₂AsSb is an ordered crystal, which stands for the alloy with equal parts", "a parent compound's calculated gap is 0.2 to 0.4 eV too narrow, so this crystal's is probably narrower than the real alloy's"], "caution": "Some of these results are doubtful; see the notes after them.", "electron_barrier_eV": 0.14, "hole_barrier_eV": 0.28, "hse06_band_gap_eV": 0.41, "interface_energy_J_per_m2": 0.24, "interface_energy_with_no_reservoir_J_per_m2": 0.5, "values_are": "means over the cells", "cells_without_a_result": 0, "barrier_standard_error_eV": 0.1, "barrier_standard_error_is": "from the difference between a cell's two interfaces", "chemical_potentials_against_the_elements_eV": {"Ga": -0.2, "As": -0.63, "Sb": -0.2, "Zr": -1.49, "Rh": -0.5}, "cells": [{"contact_face": "(110)", "contact_strains_percent": [0.8, -5.0], "area_angstrom2": 104.6, "formula": "As24Ga52Rh64Sb24Zr26", "electron_barrier_eV": 0.17, "hole_barrier_eV": 0.24, "interface_energy_J_per_m2": 0.47, "rough_electron_barriers_at_the_semiconductors_upper_and_lower_faces_from_the_field_in_its_middle_eV": [0.08, 0.25], "k_mesh": [4, 2, 1], "largest_force_eV_per_angstrom": 0.06, "relaxation_settled": true, "thickest_mixed_layer_angstrom": 2.4, "contact_atoms": 90, "contact_atoms_over_3.6_angstrom_from_the_semiconductors": 46, "structure_from_the_learned_potential": {"lattice_angstrom": [[4.176, 8.351, 0.0], [-8.351, 8.351, 0.0], [-2.644, 5.298, 37.293]], "species": ["Zr", "Zr", "Zr", "Rh", "Rh", "Rh", "Zr", "Rh", "Zr", "Rh", "Rh", "Rh", "Rh", "Rh", "Rh", "Rh", "Rh", "Rh", "Rh", "Rh", "Ga", "Ga", "Zr", "Zr", "Zr", "Zr", "Zr", "Rh", "Rh", "Ga", "Ga", "Rh", "Ga", "Ga", "Rh", "Rh", "Sb", "Sb", "Sb", "Sb", "Sb", "Sb", "Ga", "Ga", "Ga", "Ga", "Ga", "Ga", "As", "As", "As", "As", "As", "As", "Ga", "Ga", "Ga", "Ga", "Ga", "Ga", "Sb", "Sb", "Sb", "Sb", "Sb", "Sb", "Ga", "Ga", "Ga", "Ga", "Ga", "Ga", "As", "As", "As", "As", "As", "As", "Ga", "Ga", "Ga", "Ga", "Ga", "Ga", "Sb", "Sb", "Sb", "Sb", "Sb", "Sb", "Ga", "Ga", "Ga", "Ga", "Ga", "Ga", "As", "As", "As", "As", "As", "As", "Ga", "Ga", "Ga", "Ga", "Ga", "Ga", "Sb", "Sb", "Sb", "Sb", "Sb", "Sb", "Ga", "Ga", "Ga", "Ga", "Ga", "Ga", "As", "As", "As", "Zr", "As", "As", "Ga", "As", "Rh", "Rh", "Ga", "Ga", "Zr", "Rh", "Zr", "Zr", "Zr", "Rh", "Ga", "Zr", "Rh", "Rh", "Rh", "Rh", "Rh", "Rh", "Rh", "Rh", "Rh", "Rh", "Rh", "Rh", "Zr", "Rh", "Rh", "Zr", "Rh", "Zr", "Zr", "Zr", "Rh", "Rh", "Rh", "Rh", "Rh", "Rh", "Rh", "Rh", "Rh", "Rh", "Zr", "Zr", "Zr", "Zr", "Zr", "Rh", "Rh", "Rh", "Rh", "Rh", "Rh", "Rh", "Rh", "Rh", "Rh", "Rh", "Rh", "Rh", "Rh", "Rh"], "cartesian_positions_angstrom": [[-3.346, 15.475, -16.089], [-4.152, 8.824, -16.092], [-1.68, 3.78, -15.983], [-0.409, 1.277, -15.942], [-2.907, 6.294, -15.946], [0.442, 7.969, -15.915], [-0.849, 10.475, -15.896], [-5.381, 11.311, -15.904], [1.73, 5.481, -15.889], [-2.112, 12.971, -15.866], [-0.639, 5.894, -14.596], [0.621, 3.365, -14.576], [-3.973, 4.272, -14.546], [-5.181, 6.725, -14.536], [1.48, 10.024, -14.492], [-1.918, 8.358, -14.468], [-6.435, 9.166, -14.452], [2.762, 7.579, -14.418], [-3.14, 10.89, -14.364], [-4.318, 13.383, -14.327], [-3.38, 15.479, -13.293], [-4.075, 8.821, -13.249], [-0.385, 1.406, -13.182], [-5.569, 11.352, -13.167], [0.326, 7.928, -13.155], [-2.846, 6.242, -13.115], [-1.954, 13.039, -13.035], [1.648, 5.467, -12.851], [-0.774, 10.465, -12.844], [-2.818, 3.409, -12.598], [-0.53, 4.389, -12.62], [-5.603, 7.505, -11.893], [2.731, 7.324, -11.674], [-2.881, 10.719, -11.651], [1.692, 9.633, -11.494], [-4.314, 12.677, -11.214], [0.013, 6.246, -10.553], [-5.191, 9.99, -10.434], [-3.381, 14.95, -10.358], [-3.903, 6.308, -10.305], [-0.209, 2.003, -10.239], [-0.371, 10.499, -10.204], [-4.175, 12.516, -8.79], [-0.063, 4.192, -8.771], [0.082, 8.312, -8.779], [-4.266, 4.272, -8.662], [-4.094, 8.322, -8.583], [0.112, 0.064, -8.503], [-2.155, 12.537, -7.286], [-6.172, 8.35, -7.176], [-6.284, 12.541, -7.382], [2.113, 8.308, -7.306], [-2.126, 4.204, -7.33], [-1.99, 8.365, -7.29], [-2.081, 10.445, -5.906], [-6.273, 6.247, -5.876], [-6.253, 10.494, -5.908], [2.085, 6.236, -5.922], [2.086, 10.443, -5.939], [-2.092, 6.27, -5.915], [0.0, 10.439, -4.326], [-4.176, 6.264, -4.326], [-4.176, 10.439, -4.326], [-4.176, 14.615, -4.326], [0.0, 2.088, -4.326], [0.0, 6.264, -4.326], [-4.176, 4.176, -2.748], [-4.176, 8.351, -2.748], [-4.176, 12.527, -2.748], [0.0, 0.0, -2.748], [0.0, 4.176, -2.748], [0.0, 8.351, -2.748], [-2.088, 12.527, -1.374], [-6.264, 8.351, -1.374], [-6.264, 12.527, -1.374], [2.088, 8.351, -1.374], [-2.088, 4.176, -1.374], [-2.088, 8.351, -1.374], [-2.088, 10.439, 0.0], [-6.264, 6.264, 0.0], [-6.264, 10.439, 0.0], [2.088, 6.264, 0.0], [2.088, 10.439, 0.0], [-2.088, 6.264, 0.0], [0.0, 10.439, 1.579], [-4.176, 6.264, 1.579], [-4.176, 10.439, 1.579], [-4.176, 14.615, 1.579], [0.0, 2.088, 1.579], [0.0, 6.264, 1.579], [-4.176, 4.176, 3.158], [-4.176, 8.351, 3.158], [-4.176, 12.527, 3.158], [0.0, 0.0, 3.158], [0.0, 4.176, 3.158], [0.0, 8.351, 3.158], [-2.088, 12.527, 4.531], [-6.264, 8.351, 4.531], [-6.264, 12.527, 4.531], [2.088, 8.351, 4.531], [-2.088, 4.176, 4.531], [-2.088, 8.351, 4.531], [-2.117, 10.417, 5.938], [-6.225, 6.276, 5.898], [-6.303, 10.428, 5.91], [2.11, 6.275, 5.914], [2.042, 10.44, 5.906], [-2.095, 6.274, 5.911], [0.018, 6.337, 7.449], [-4.25, 10.16, 7.52], [-0.01, 10.421, 7.513], [-0.048, 2.207, 7.503], [-4.177, 6.228, 7.534], [-4.113, 14.744, 7.498], [-4.249, 12.363, 8.786], [-0.1, 4.333, 9.079], [-0.114, 12.477, 9.105], [0.141, 8.35, 9.107], [-3.956, 8.133, 9.368], [0.157, 0.457, 9.395], [2.117, 4.42, 10.352], [-2.293, 12.154, 10.362], [-2.22, 4.563, 10.447], [-3.85, 14.61, 10.489], [-1.811, 8.338, 10.627], [2.125, 8.353, 10.63], [-6.544, 9.358, 11.387], [-5.385, 7.074, 11.423], [-2.069, 10.306, 12.044], [2.461, 6.314, 12.08], [0.318, 5.209, 12.38], [0.148, 11.23, 12.399], [-2.838, 6.492, 12.546], [-1.796, 3.986, 12.741], [-0.697, 1.49, 12.767], [0.207, 8.307, 12.821], [-5.603, 11.778, 12.828], [-3.446, 15.706, 12.809], [-4.246, 9.218, 12.883], [-2.144, 13.141, 12.965], [-6.566, 9.567, 14.106], [-5.159, 7.066, 14.086], [-2.113, 8.624, 14.235], [0.49, 3.592, 14.243], [-0.825, 6.214, 14.269], [-4.504, 13.689, 14.238], [-4.028, 4.556, 14.26], [2.597, 7.832, 14.261], [-3.334, 11.187, 14.291], [1.368, 10.275, 14.306], [0.257, 8.239, 15.604], [-0.506, 1.547, 15.637], [-0.982, 10.756, 15.616], [-5.588, 11.608, 15.657], [-2.181, 13.284, 15.644], [1.534, 5.737, 15.629], [-3.06, 6.581, 15.707], [-3.409, 15.79, 15.658], [-1.79, 4.067, 15.729], [-4.333, 9.1, 15.803], [-3.244, 11.196, 17.086], [2.588, 7.828, 17.057], [-4.098, 4.481, 17.091], [-6.613, 9.512, 17.1], [-0.743, 6.165, 17.097], [-1.996, 8.68, 17.09], [-4.509, 13.696, 17.058], [1.321, 10.328, 17.084], [-5.347, 6.993, 17.1], [0.499, 3.661, 17.092], [-2.221, 13.268, 18.501], [-0.562, 1.57, 18.5], [-3.055, 6.595, 18.513], [-5.545, 11.6, 18.51], [0.298, 8.254, 18.504], [-0.959, 10.756, 18.496], [-3.474, 15.769, 18.495], [-1.805, 4.078, 18.505], [-4.303, 9.099, 18.538], [1.558, 5.748, 18.48], [-4.481, 13.688, 19.924], [1.32, 10.324, 19.94], [-5.374, 6.997, 19.946], [0.5, 3.644, 19.916], [-1.982, 8.689, 19.935], [-3.23, 11.182, 19.932], [2.608, 7.858, 19.935], [-4.121, 4.494, 19.928], [-6.63, 9.495, 19.933], [-0.751, 6.184, 19.924]]}, "structure_relaxed_in_r2scan": {"lattice_angstrom": [[4.176, 8.351, 0.0], [-8.351, 8.351, 0.0], [-2.666, 5.306, 37.283]], "species": ["Zr", "Zr", "Zr", "Rh", "Rh", "Rh", "Zr", "Rh", "Zr", "Rh", "Rh", "Rh", "Rh", "Rh", "Rh", "Rh", "Rh", "Rh", "Rh", "Rh", "Ga", "Ga", "Zr", "Zr", "Zr", "Zr", "Zr", "Rh", "Rh", "Ga", "Ga", "Rh", "Ga", "Ga", "Rh", "Rh", "Sb", "Sb", "Sb", "Sb", "Sb", "Sb", "Ga", "Ga", "Ga", "Ga", "Ga", "Ga", "As", "As", "As", "As", "As", "As", "Ga", "Ga", "Ga", "Ga", "Ga", "Ga", "Sb", "Sb", "Sb", "Sb", "Sb", "Sb", "Ga", "Ga", "Ga", "Ga", "Ga", "Ga", "As", "As", "As", "As", "As", "As", "Ga", "Ga", "Ga", "Ga", "Ga", "Ga", "Sb", "Sb", "Sb", "Sb", "Sb", "Sb", "Ga", "Ga", "Ga", "Ga", "Ga", "Ga", "As", "As", "As", "As", "As", "As", "Ga", "Ga", "Ga", "Ga", "Ga", "Ga", "Sb", "Sb", "Sb", "Sb", "Sb", "Sb", "Ga", "Ga", "Ga", "Ga", "Ga", "Ga", "As", "As", "As", "Zr", "As", "As", "Ga", "As", "Rh", "Rh", "Ga", "Ga", "Zr", "Rh", "Zr", "Zr", "Zr", "Rh", "Ga", "Zr", "Rh", "Rh", "Rh", "Rh", "Rh", "Rh", "Rh", "Rh", "Rh", "Rh", "Rh", "Rh", "Zr", "Rh", "Rh", "Zr", "Rh", "Zr", "Zr", "Zr", "Rh", "Rh", "Rh", "Rh", "Rh", "Rh", "Rh", "Rh", "Rh", "Rh", "Zr", "Zr", "Zr", "Zr", "Zr", "Rh", "Rh", "Rh", "Rh", "Rh", "Rh", "Rh", "Rh", "Rh", "Rh", "Rh", "Rh", "Rh", "Rh", "Rh"], "cartesian_positions_angstrom": [[-3.338, 15.445, -16.064], [-4.137, 8.808, -16.088], [-1.678, 3.762, -15.965], [-0.41, 1.264, -15.921], [-2.888, 6.28, -15.932], [0.449, 7.945, -15.913], [-0.824, 10.45, -15.901], [-5.364, 11.299, -15.886], [1.764, 5.459, -15.873], [-2.102, 12.961, -15.854], [-0.617, 5.873, -14.578], [0.637, 3.349, -14.564], [-3.961, 4.256, -14.524], [-5.16, 6.725, -14.512], [1.47, 10.004, -14.448], [-1.898, 8.353, -14.447], [-6.443, 9.14, -14.456], [2.761, 7.554, -14.383], [-3.113, 10.883, -14.368], [-4.328, 13.376, -14.249], [-3.375, 15.503, -13.24], [-4.074, 8.808, -13.253], [-0.401, 1.404, -13.16], [-5.551, 11.289, -13.15], [0.326, 7.89, -13.137], [-2.814, 6.242, -13.072], [-1.951, 13.07, -13.045], [1.655, 5.449, -12.836], [-0.769, 10.439, -12.862], [-2.841, 3.418, -12.54], [-0.521, 4.339, -12.631], [-5.562, 7.49, -11.877], [2.756, 7.296, -11.648], [-2.906, 10.702, -11.743], [1.649, 9.603, -11.475], [-4.332, 12.705, -11.235], [-0.071, 6.224, -10.58], [-5.101, 10.068, -10.376], [-3.342, 14.942, -10.331], [-3.874, 6.324, -10.26], [-0.268, 1.964, -10.22], [-0.406, 10.525, -10.225], [-4.233, 12.545, -8.8], [-0.121, 4.173, -8.783], [0.172, 8.31, -8.835], [-4.308, 4.282, -8.654], [-4.057, 8.346, -8.555], [0.141, 0.05, -8.484], [-2.196, 12.539, -7.283], [-6.147, 8.361, -7.15], [-6.33, 12.554, -7.381], [2.139, 8.312, -7.281], [-2.159, 4.201, -7.321], [-1.934, 8.37, -7.292], [-2.076, 10.447, -5.91], [-6.274, 6.247, -5.87], [-6.254, 10.505, -5.902], [2.079, 6.234, -5.915], [2.085, 10.451, -5.933], [-2.092, 6.274, -5.918], [0.0, 10.439, -4.326], [-4.176, 6.264, -4.326], [-4.176, 10.439, -4.326], [-4.176, 14.615, -4.326], [0.0, 2.088, -4.326], [0.0, 6.264, -4.326], [-4.176, 4.176, -2.748], [-4.176, 8.351, -2.748], [-4.176, 12.527, -2.748], [0.0, 0.0, -2.748], [0.0, 4.176, -2.748], [0.0, 8.351, -2.748], [-2.088, 12.527, -1.374], [-6.264, 8.351, -1.374], [-6.264, 12.527, -1.374], [2.088, 8.351, -1.374], [-2.088, 4.176, -1.374], [-2.088, 8.351, -1.374], [-2.088, 10.439, 0.0], [-6.264, 6.264, 0.0], [-6.264, 10.439, 0.0], [2.088, 6.264, 0.0], [2.088, 10.439, 0.0], [-2.088, 6.264, 0.0], [0.0, 10.439, 1.579], [-4.176, 6.264, 1.579], [-4.176, 10.439, 1.579], [-4.176, 14.615, 1.579], [0.0, 2.088, 1.579], [0.0, 6.264, 1.579], [-4.176, 4.176, 3.158], [-4.176, 8.351, 3.158], [-4.176, 12.527, 3.158], [0.0, 0.0, 3.158], [0.0, 4.176, 3.158], [0.0, 8.351, 3.158], [-2.088, 12.527, 4.531], [-6.264, 8.351, 4.531], [-6.264, 12.527, 4.531], [2.088, 8.351, 4.531], [-2.088, 4.176, 4.531], [-2.088, 8.351, 4.531], [-2.102, 10.417, 5.936], [-6.237, 6.283, 5.896], [-6.303, 10.421, 5.912], [2.105, 6.267, 5.903], [2.045, 10.446, 5.893], [-2.079, 6.272, 5.906], [0.024, 6.337, 7.449], [-4.234, 10.197, 7.523], [0.0, 10.44, 7.501], [-0.057, 2.239, 7.488], [-4.171, 6.202, 7.51], [-4.133, 14.752, 7.479], [-4.262, 12.403, 8.806], [-0.109, 4.342, 9.102], [-0.131, 12.481, 9.127], [0.186, 8.368, 9.084], [-3.786, 8.136, 9.265], [0.139, 0.42, 9.293], [2.104, 4.391, 10.357], [-2.293, 12.189, 10.357], [-2.235, 4.649, 10.411], [-3.771, 14.678, 10.505], [-1.74, 8.379, 10.619], [2.144, 8.371, 10.616], [-6.586, 9.301, 11.375], [-5.304, 7.121, 11.439], [-1.991, 10.34, 12.111], [2.51, 6.29, 12.057], [0.318, 5.269, 12.4], [0.254, 11.229, 12.342], [-2.778, 6.507, 12.513], [-1.755, 3.984, 12.718], [-0.729, 1.475, 12.786], [0.238, 8.292, 12.844], [-5.67, 11.816, 12.859], [-3.422, 15.697, 12.841], [-4.23, 9.229, 12.874], [-2.125, 13.106, 12.981], [-6.566, 9.554, 14.08], [-5.183, 7.081, 14.075], [-2.134, 8.613, 14.229], [0.456, 3.594, 14.248], [-0.871, 6.2, 14.293], [-4.494, 13.68, 14.226], [-4.005, 4.551, 14.225], [2.613, 7.802, 14.254], [-3.371, 11.178, 14.265], [1.38, 10.27, 14.314], [0.25, 8.226, 15.584], [-0.506, 1.536, 15.655], [-0.992, 10.744, 15.579], [-5.611, 11.601, 15.682], [-2.175, 13.283, 15.638], [1.523, 5.735, 15.637], [-3.091, 6.563, 15.724], [-3.41, 15.79, 15.68], [-1.79, 4.04, 15.762], [-4.348, 9.084, 15.823], [-3.245, 11.184, 17.07], [2.572, 7.829, 17.059], [-4.105, 4.468, 17.086], [-6.623, 9.517, 17.122], [-0.759, 6.161, 17.108], [-1.997, 8.669, 17.083], [-4.509, 13.685, 17.051], [1.299, 10.311, 17.098], [-5.359, 6.989, 17.112], [0.496, 3.655, 17.102], [-2.226, 13.252, 18.498], [-0.576, 1.567, 18.512], [-3.066, 6.586, 18.52], [-5.543, 11.6, 18.525], [0.291, 8.23, 18.516], [-0.968, 10.745, 18.509], [-3.489, 15.762, 18.506], [-1.813, 4.068, 18.511], [-4.309, 9.095, 18.538], [1.55, 5.744, 18.475], [-4.495, 13.678, 19.907], [1.316, 10.318, 19.948], [-5.373, 6.985, 19.953], [0.489, 3.64, 19.927], [-2.002, 8.684, 19.934], [-3.24, 11.171, 19.928], [2.597, 7.849, 19.947], [-4.13, 4.487, 19.931], [-6.63, 9.496, 19.93], [-0.774, 6.179, 19.941]]}}, {"contact_face": "(210)", "contact_strains_percent": [6.3, -5.0], "area_angstrom2": 69.7, "formula": "As15Ga32Rh42Sb16Zr14", "electron_barrier_eV": 0.18, "hole_barrier_eV": 0.23, "interface_energy_J_per_m2": 0.19, "rough_electron_barriers_at_the_semiconductors_upper_and_lower_faces_from_the_field_in_its_middle_eV": [0.35, 0.02], "depth_of_the_deepest_atom_whose_bonding_differs_from_the_bulks_angstrom": 3.4, "k_mesh": [4, 4, 1], "largest_force_eV_per_angstrom": 0.054, "relaxation_settled": true, "thickest_mixed_layer_angstrom": 1.2, "contact_atoms": 56, "contact_atoms_over_3.6_angstrom_from_the_semiconductors": 30, "structure_from_the_learned_potential": {"lattice_angstrom": [[8.351, 0.0, 0.0], [0.0, 8.351, 0.0], [-3.818, -2.089, 34.688]], "species": ["Rh", "Rh", "Zr", "Zr", "Rh", "Rh", "Rh", "Rh", "Zr", "Zr", "Rh", "Rh", "Rh", "Rh", "Rh", "Rh", "Ga", "Ga", "Ga", "Ga", "Sb", "Sb", "Sb", "Sb", "Ga", "Ga", "Ga", "Ga", "As", "As", "As", "As", "Ga", "Ga", "Ga", "Ga", "Sb", "Sb", "Sb", "Sb", "Ga", "Ga", "Ga", "Ga", "As", "As", "As", "As", "Ga", "Ga", "Ga", "Ga", "Sb", "Sb", "Sb", "Sb", "Ga", "Ga", "Ga", "Ga", "As", "As", "As", "As", "Ga", "Ga", "Ga", "Ga", "Sb", "Sb", "Sb", "Sb", "Ga", "Ga", "Ga", "Rh", "Rh", "As", "As", "Zr", "Zr", "Ga", "As", "Rh", "Rh", "Rh", "Rh", "Rh", "Rh", "Zr", "Zr", "Rh", "Rh", "Rh", "Rh", "Zr", "Zr", "Rh", "Rh", "Rh", "Rh", "Rh", "Rh", "Zr", "Zr", "Rh", "Rh", "Rh", "Rh", "Rh", "Rh", "Zr", "Zr", "Rh", "Rh", "Rh", "Rh", "Rh", "Rh"], "cartesian_positions_angstrom": [[4.226, 2.08, -15.257], [4.226, 6.256, -15.256], [8.378, 8.342, -15.12], [8.378, 4.172, -15.12], [2.582, 4.17, -14.448], [2.582, 8.343, -14.448], [6.767, 6.256, -14.31], [6.77, 2.081, -14.315], [5.062, 4.169, -13.58], [5.062, 8.346, -13.58], [0.936, 6.258, -13.253], [0.935, 2.082, -13.248], [3.496, 2.082, -12.612], [3.496, 6.258, -12.612], [7.556, 4.171, -12.402], [7.556, 8.345, -12.402], [1.959, 4.172, -12.137], [1.959, 8.347, -12.136], [6.086, 2.082, -11.852], [6.084, 6.258, -11.849], [0.105, 6.265, -10.651], [0.105, 2.09, -10.649], [4.015, 6.268, -10.122], [4.017, 2.092, -10.123], [0.025, 8.353, -8.793], [0.026, 4.178, -8.793], [4.165, 4.18, -8.574], [4.165, 8.357, -8.574], [6.304, 8.356, -7.321], [6.304, 4.18, -7.321], [2.054, 0.004, -7.275], [2.054, 4.179, -7.275], [6.278, 6.268, -5.92], [6.278, 2.092, -5.92], [2.074, 6.268, -5.9], [2.074, 2.092, -5.9], [8.351, 6.264, -4.326], [0.0, 2.088, -4.326], [4.176, 6.264, -4.326], [4.176, 2.088, -4.326], [0.0, 0.0, -2.748], [0.0, 4.176, -2.748], [4.176, 0.0, -2.748], [4.176, 4.176, -2.748], [6.264, 8.351, -1.374], [6.264, 4.176, -1.374], [2.088, 0.0, -1.374], [2.088, 4.176, -1.374], [6.264, 6.264, 0.0], [6.264, 2.088, 0.0], [2.088, 6.264, 0.0], [2.088, 2.088, 0.0], [8.351, 6.264, 1.579], [0.0, 2.088, 1.579], [4.176, 6.264, 1.579], [4.176, 2.088, 1.579], [0.0, 0.0, 3.158], [0.0, 4.176, 3.158], [4.176, 0.0, 3.158], [4.176, 4.176, 3.158], [6.264, 8.351, 4.531], [6.264, 4.176, 4.531], [2.088, 0.0, 4.531], [2.088, 4.176, 4.531], [6.197, 6.25, 5.963], [6.197, 2.103, 5.964], [2.02, 6.257, 5.865], [2.02, 2.095, 5.866], [0.027, 5.825, 7.51], [0.024, 2.529, 7.511], [4.029, 6.217, 7.603], [4.029, 2.123, 7.604], [-0.126, 8.351, 8.453], [2.84, 8.342, 9.014], [2.588, 4.164, 9.077], [1.282, 6.337, 9.85], [1.28, 1.994, 9.848], [6.011, 8.341, 9.97], [6.09, 4.165, 10.117], [4.19, 6.239, 10.692], [4.189, 2.092, 10.693], [0.16, 4.166, 10.761], [0.148, 8.34, 11.042], [6.935, 6.269, 11.388], [6.934, 2.062, 11.388], [2.596, 4.165, 11.541], [2.612, 8.341, 11.531], [5.188, 8.342, 12.337], [5.172, 4.167, 12.368], [1.087, 6.204, 12.674], [1.087, 2.123, 12.672], [7.739, 4.164, 13.296], [3.603, 6.257, 13.294], [3.603, 2.073, 13.294], [7.728, 8.339, 13.362], [6.114, 6.236, 14.161], [6.114, 2.097, 14.161], [1.946, 4.164, 14.26], [1.944, 8.34, 14.237], [0.262, 6.253, 15.146], [0.262, 2.076, 15.145], [4.482, 4.165, 15.083], [4.493, 8.341, 15.046], [2.841, 6.268, 15.962], [2.841, 2.066, 15.962], [6.983, 4.166, 15.992], [6.971, 8.342, 16.005], [5.337, 6.252, 16.855], [5.337, 2.079, 16.855], [1.183, 4.166, 16.841], [1.178, 8.341, 16.834], [7.862, 6.257, 17.704], [7.862, 2.08, 17.704], [3.699, 4.166, 17.726], [3.704, 8.342, 17.713], [2.07, 6.256, 18.576], [2.07, 2.077, 18.576], [6.199, 4.166, 18.633], [6.193, 8.342, 18.647]]}, "structure_relaxed_in_r2scan": {"lattice_angstrom": [[8.351, 0.0, 0.0], [0.0, 8.351, 0.0], [-3.809, -2.092, 34.687]], "species": ["Rh", "Rh", "Zr", "Zr", "Rh", "Rh", "Rh", "Rh", "Zr", "Zr", "Rh", "Rh", "Rh", "Rh", "Rh", "Rh", "Ga", "Ga", "Ga", "Ga", "Sb", "Sb", "Sb", "Sb", "Ga", "Ga", "Ga", "Ga", "As", "As", "As", "As", "Ga", "Ga", "Ga", "Ga", "Sb", "Sb", "Sb", "Sb", "Ga", "Ga", "Ga", "Ga", "As", "As", "As", "As", "Ga", "Ga", "Ga", "Ga", "Sb", "Sb", "Sb", "Sb", "Ga", "Ga", "Ga", "Ga", "As", "As", "As", "As", "Ga", "Ga", "Ga", "Ga", "Sb", "Sb", "Sb", "Sb", "Ga", "Ga", "Ga", "Rh", "Rh", "As", "As", "Zr", "Zr", "Ga", "As", "Rh", "Rh", "Rh", "Rh", "Rh", "Rh", "Zr", "Zr", "Rh", "Rh", "Rh", "Rh", "Zr", "Zr", "Rh", "Rh", "Rh", "Rh", "Rh", "Rh", "Zr", "Zr", "Rh", "Rh", "Rh", "Rh", "Rh", "Rh", "Zr", "Zr", "Rh", "Rh", "Rh", "Rh", "Rh", "Rh"], "cartesian_positions_angstrom": [[4.198, 2.083, -15.246], [4.198, 6.259, -15.249], [8.35, 8.34, -15.162], [8.351, 4.178, -15.162], [2.528, 4.174, -14.43], [2.528, 8.344, -14.43], [6.746, 6.259, -14.315], [6.757, 2.083, -14.322], [5.019, 4.168, -13.621], [5.019, 8.35, -13.621], [0.888, 6.259, -13.221], [0.889, 2.083, -13.207], [3.474, 2.083, -12.572], [3.474, 6.259, -12.579], [7.512, 4.173, -12.47], [7.512, 8.346, -12.47], [1.971, 4.173, -12.11], [1.971, 8.346, -12.11], [6.051, 2.083, -11.865], [6.045, 6.259, -11.858], [0.032, 6.262, -10.653], [0.03, 2.086, -10.649], [4.06, 6.266, -10.091], [4.073, 2.091, -10.09], [0.05, 8.349, -8.818], [0.049, 4.177, -8.819], [4.201, 4.179, -8.566], [4.201, 8.354, -8.566], [6.337, 8.352, -7.318], [6.337, 4.177, -7.318], [2.072, 0.001, -7.281], [2.072, 4.177, -7.281], [6.286, 6.265, -5.921], [6.287, 2.089, -5.922], [2.071, 6.265, -5.903], [2.071, 2.089, -5.903], [8.351, 6.264, -4.326], [0.0, 2.088, -4.326], [4.176, 6.264, -4.326], [4.176, 2.088, -4.326], [0.0, 0.0, -2.748], [0.0, 4.176, -2.748], [4.176, 0.0, -2.748], [4.176, 4.176, -2.748], [6.264, 8.351, -1.374], [6.264, 4.176, -1.374], [2.088, 0.0, -1.374], [2.088, 4.176, -1.374], [6.264, 6.264, 0.0], [6.264, 2.088, 0.0], [2.088, 6.264, 0.0], [2.088, 2.088, 0.0], [8.351, 6.264, 1.579], [0.0, 2.088, 1.579], [4.176, 6.264, 1.579], [4.176, 2.088, 1.579], [0.0, 0.0, 3.158], [0.0, 4.176, 3.158], [4.176, 0.0, 3.158], [4.176, 4.176, 3.158], [6.264, 8.351, 4.531], [6.264, 4.176, 4.531], [2.088, 0.0, 4.531], [2.088, 4.176, 4.531], [6.17, 6.257, 5.975], [6.171, 2.094, 5.976], [2.017, 6.256, 5.878], [2.018, 2.096, 5.877], [0.014, 5.783, 7.507], [0.015, 2.566, 7.507], [4.03, 6.214, 7.611], [4.03, 2.128, 7.611], [-0.038, 8.35, 8.372], [2.82, 8.345, 8.999], [2.522, 4.168, 9.057], [1.226, 6.362, 9.868], [1.224, 1.974, 9.867], [6.055, 8.344, 10.023], [6.11, 4.168, 10.126], [4.183, 6.235, 10.697], [4.183, 2.101, 10.698], [0.16, 4.168, 10.791], [0.152, 8.343, 11.069], [6.929, 6.26, 11.398], [6.929, 2.075, 11.399], [2.603, 4.167, 11.527], [2.621, 8.343, 11.527], [5.179, 8.343, 12.328], [5.19, 4.167, 12.37], [1.084, 6.208, 12.707], [1.084, 2.126, 12.707], [7.726, 4.167, 13.307], [3.607, 6.252, 13.281], [3.606, 2.083, 13.281], [7.716, 8.343, 13.366], [6.105, 6.243, 14.216], [6.105, 2.091, 14.216], [1.941, 4.167, 14.246], [1.936, 8.343, 14.223], [0.251, 6.255, 15.158], [0.251, 2.08, 15.158], [4.458, 4.167, 15.096], [4.474, 8.343, 15.055], [2.824, 6.268, 15.968], [2.824, 2.066, 15.968], [6.969, 4.167, 16.01], [6.97, 8.343, 16.019], [5.323, 6.257, 16.851], [5.323, 2.077, 16.851], [1.165, 4.168, 16.847], [1.158, 8.343, 16.847], [7.847, 6.258, 17.712], [7.847, 2.077, 17.712], [3.685, 4.167, 17.721], [3.692, 8.343, 17.706], [2.064, 6.258, 18.573], [2.064, 2.075, 18.573], [6.189, 4.167, 18.646], [6.176, 8.343, 18.674]]}}, {"contact_face": "(110)", "contact_strains_percent": [6.3, 0.2], "area_angstrom2": 69.7, "formula": "As15Ga32Rh52Sb16Zr18", "electron_barrier_eV": -0.06, "hole_barrier_eV": 0.47, "interface_energy_J_per_m2": 0.33, "rough_electron_barriers_at_the_semiconductors_upper_and_lower_faces_from_the_field_in_its_middle_eV": [-0.41, 0.29], "depth_of_the_deepest_atom_whose_bonding_differs_from_the_bulks_angstrom": 6.1, "k_mesh": [4, 2, 1], "largest_force_eV_per_angstrom": 0.035, "relaxation_settled": true, "thickest_mixed_layer_angstrom": 2.5, "contact_atoms": 70, "contact_atoms_over_3.6_angstrom_from_the_semiconductors": 40, "structure_from_the_learned_potential": {"lattice_angstrom": [[4.176, 4.176, 0.0], [-8.351, 8.351, 0.0], [0.478, -4.266, 38.819]], "species": ["Zr", "Rh", "Rh", "Zr", "Zr", "Rh", "Rh", "Rh", "Rh", "Rh", "Rh", "Rh", "Zr", "Zr", "Ga", "Zr", "Rh", "Rh", "Ga", "Ga", "Ga", "Rh", "Rh", "Sb", "Rh", "Sb", "Sb", "Sb", "Ga", "Ga", "Ga", "Ga", "As", "As", "As", "As", "Ga", "Ga", "Ga", "Ga", "Sb", "Sb", "Sb", "Sb", "Ga", "Ga", "Ga", "Ga", "As", "As", "As", "As", "Ga", "Ga", "Ga", "Ga", "Sb", "Sb", "Sb", "Sb", "Ga", "Ga", "Ga", "Ga", "As", "As", "As", "As", "Ga", "Ga", "Ga", "Ga", "Sb", "Sb", "Sb", "Sb", "Ga", "Ga", "Ga", "Ga", "Rh", "Rh", "Rh", "As", "As", "As", "Rh", "Rh", "Zr", "Zr", "Zr", "Rh", "Rh", "Rh", "Rh", "Rh", "Rh", "Rh", "Rh", "Rh", "Zr", "Zr", "Zr", "Rh", "Rh", "Rh", "Rh", "Rh", "Rh", "Zr", "Zr", "Zr", "Rh", "Rh", "Rh", "Rh", "Rh", "Rh", "Rh", "Rh", "Rh", "Zr", "Zr", "Zr", "Rh", "Rh", "Rh", "Rh", "Rh", "Rh", "Rh", "Rh", "Rh"], "cartesian_positions_angstrom": [[-0.99, 8.201, -16.226], [-3.09, 6.085, -16.083], [-0.296, 3.326, -16.039], [1.783, 5.4, -16.003], [-3.761, 10.958, -16.005], [-5.844, 8.873, -16.026], [0.099, 0.916, -14.686], [-0.742, 5.795, -14.677], [2.17, 2.968, -14.639], [-3.407, 8.464, -14.692], [-2.77, 3.689, -14.618], [-5.442, 6.403, -14.642], [-0.233, 3.315, -13.426], [-3.091, 6.055, -13.378], [-1.067, 8.119, -13.466], [-5.791, 8.929, -13.36], [1.599, 5.394, -13.174], [-3.695, 10.915, -13.173], [3.722, 4.632, -12.327], [-2.642, 3.438, -12.01], [-5.768, 6.2, -12.045], [2.096, 2.779, -11.898], [-3.279, 8.414, -11.97], [-0.348, 5.627, -11.22], [-0.521, 8.308, -11.003], [-4.353, 10.294, -10.389], [-3.578, 6.44, -10.257], [0.227, 2.077, -10.274], [-4.224, 8.343, -8.52], [-0.025, 4.287, -8.805], [-4.1, 12.429, -8.74], [0.051, 8.221, -8.669], [-2.063, 8.375, -7.27], [-6.301, 8.327, -7.223], [2.096, 4.208, -7.397], [-2.058, 4.182, -7.314], [-2.094, 6.274, -5.91], [-6.26, 6.252, -5.868], [-6.277, 10.491, -5.931], [2.102, 6.252, -5.933], [0.0, 6.264, -4.326], [-4.176, 6.264, -4.326], [-4.176, 10.439, -4.326], [0.0, 2.088, -4.326], [-4.176, 4.176, -2.748], [-4.176, 8.351, -2.748], [0.0, 0.0, -2.748], [0.0, 4.176, -2.748], [-2.088, 8.351, -1.374], [-6.264, 8.351, -1.374], [2.088, 4.176, -1.374], [-2.088, 4.176, -1.374], [-2.088, 6.264, 0.0], [-6.264, 6.264, 0.0], [-6.264, 10.439, 0.0], [2.088, 6.264, 0.0], [0.0, 6.264, 1.579], [-4.176, 6.264, 1.579], [-4.176, 10.439, 1.579], [0.0, 2.088, 1.579], [-4.176, 4.176, 3.158], [-4.176, 8.351, 3.158], [0.0, 0.0, 3.158], [0.0, 4.176, 3.158], [-2.088, 8.351, 4.531], [-6.264, 8.351, 4.531], [2.088, 4.176, 4.531], [-2.088, 4.176, 4.531], [-1.982, 6.235, 5.997], [-6.585, 6.248, 5.705], [-6.304, 10.477, 5.869], [2.161, 6.256, 5.939], [-4.25, 10.643, 7.466], [0.062, 2.027, 7.59], [0.107, 6.443, 7.618], [-3.279, 6.234, 8.507], [-4.514, 8.563, 8.955], [-0.15, 4.164, 9.156], [-7.369, 8.181, 9.251], [-0.896, 8.606, 9.355], [-1.107, 6.261, 10.101], [-5.593, 6.789, 10.226], [0.004, 1.832, 10.274], [-3.283, 9.531, 10.897], [2.416, 4.794, 11.338], [0.719, 7.064, 11.506], [-3.97, 11.693, 11.636], [-1.178, 8.698, 11.823], [-6.118, 9.421, 11.851], [-3.339, 6.623, 11.862], [-0.503, 3.982, 11.957], [-5.724, 7.021, 13.112], [-0.153, 1.536, 13.13], [-0.907, 6.304, 13.187], [-3.724, 9.066, 13.21], [1.874, 3.46, 13.228], [-2.872, 4.35, 13.276], [-6.084, 9.442, 14.537], [-3.33, 6.726, 14.567], [-0.492, 3.904, 14.582], [-3.964, 11.579, 14.553], [1.579, 5.98, 14.589], [-1.233, 8.809, 14.611], [-3.653, 9.158, 15.944], [1.958, 3.558, 15.93], [-0.857, 6.363, 15.912], [-5.757, 7.037, 15.918], [-0.174, 1.448, 15.902], [-2.964, 4.251, 15.945], [-6.089, 9.475, 17.302], [-0.506, 3.912, 17.288], [-3.303, 6.706, 17.3], [-3.989, 11.567, 17.298], [1.576, 5.996, 17.284], [-1.217, 8.789, 17.312], [-5.731, 7.051, 18.668], [-0.159, 1.466, 18.66], [-2.956, 4.267, 18.658], [-3.654, 9.134, 18.678], [1.936, 3.553, 18.666], [-0.87, 6.356, 18.654], [-3.98, 11.564, 20.036], [1.57, 5.999, 20.017], [-1.22, 8.803, 20.039], [-6.079, 9.478, 20.048], [-0.513, 3.914, 19.98], [-3.299, 6.701, 20.04], [-3.653, 9.122, 21.416], [1.938, 3.551, 21.406], [-0.871, 6.374, 21.395], [-5.716, 7.06, 21.426], [-0.162, 1.467, 21.399], [-2.962, 4.275, 21.387]]}, "structure_relaxed_in_r2scan": {"lattice_angstrom": [[4.176, 4.176, 0.0], [-8.351, 8.351, 0.0], [0.477, -4.292, 38.827]], "species": ["Zr", "Rh", "Rh", "Zr", "Zr", "Rh", "Rh", "Rh", "Rh", "Rh", "Rh", "Rh", "Zr", "Zr", "Ga", "Zr", "Rh", "Rh", "Ga", "Ga", "Ga", "Rh", "Rh", "Sb", "Rh", "Sb", "Sb", "Sb", "Ga", "Ga", "Ga", "Ga", "As", "As", "As", "As", "Ga", "Ga", "Ga", "Ga", "Sb", "Sb", "Sb", "Sb", "Ga", "Ga", "Ga", "Ga", "As", "As", "As", "As", "Ga", "Ga", "Ga", "Ga", "Sb", "Sb", "Sb", "Sb", "Ga", "Ga", "Ga", "Ga", "As", "As", "As", "As", "Ga", "Ga", "Ga", "Ga", "Sb", "Sb", "Sb", "Sb", "Ga", "Ga", "Ga", "Ga", "Rh", "Rh", "Rh", "As", "As", "As", "Rh", "Rh", "Zr", "Zr", "Zr", "Rh", "Rh", "Rh", "Rh", "Rh", "Rh", "Rh", "Rh", "Rh", "Zr", "Zr", "Zr", "Rh", "Rh", "Rh", "Rh", "Rh", "Rh", "Zr", "Zr", "Zr", "Rh", "Rh", "Rh", "Rh", "Rh", "Rh", "Rh", "Rh", "Rh", "Zr", "Zr", "Zr", "Rh", "Rh", "Rh", "Rh", "Rh", "Rh", "Rh", "Rh", "Rh"], "cartesian_positions_angstrom": [[-0.993, 8.226, -16.242], [-3.071, 6.096, -16.093], [-0.295, 3.343, -16.051], [1.783, 5.428, -16.011], [-3.734, 10.95, -16.035], [-5.867, 8.886, -16.052], [0.09, 0.924, -14.686], [-0.719, 5.828, -14.645], [2.175, 3.008, -14.636], [-3.413, 8.471, -14.694], [-2.748, 3.707, -14.648], [-5.422, 6.443, -14.641], [-0.224, 3.337, -13.432], [-3.054, 6.069, -13.357], [-1.073, 8.183, -13.484], [-5.781, 8.962, -13.401], [1.698, 5.394, -13.225], [-3.688, 10.936, -13.27], [3.815, 4.657, -12.292], [-2.723, 3.413, -12.092], [-5.794, 6.263, -12.043], [2.168, 2.837, -11.901], [-3.31, 8.486, -11.981], [-0.353, 5.634, -11.312], [-0.531, 8.375, -11.02], [-4.383, 10.239, -10.327], [-3.558, 6.459, -10.274], [0.364, 2.058, -10.229], [-4.248, 8.308, -8.487], [-0.04, 4.311, -8.86], [-4.068, 12.398, -8.718], [0.001, 8.229, -8.684], [-2.081, 8.358, -7.233], [-6.305, 8.294, -7.158], [2.098, 4.205, -7.407], [-2.073, 4.171, -7.329], [-2.093, 6.244, -5.911], [-6.261, 6.221, -5.843], [-6.277, 10.495, -5.938], [2.104, 6.246, -5.945], [0.0, 6.264, -4.326], [-4.176, 6.264, -4.326], [-4.176, 10.439, -4.326], [0.0, 2.088, -4.326], [-4.176, 4.176, -2.748], [-4.176, 8.351, -2.748], [0.0, 0.0, -2.748], [0.0, 4.176, -2.748], [-2.088, 8.351, -1.374], [-6.264, 8.351, -1.374], [2.088, 4.176, -1.374], [-2.088, 4.176, -1.374], [-2.088, 6.264, 0.0], [-6.264, 6.264, 0.0], [-6.264, 10.439, 0.0], [2.088, 6.264, 0.0], [0.0, 6.264, 1.579], [-4.176, 6.264, 1.579], [-4.176, 10.439, 1.579], [0.0, 2.088, 1.579], [-4.176, 4.176, 3.158], [-4.176, 8.351, 3.158], [0.0, 0.0, 3.158], [0.0, 4.176, 3.158], [-2.088, 8.351, 4.531], [-6.264, 8.351, 4.531], [2.088, 4.176, 4.531], [-2.088, 4.176, 4.531], [-2.055, 6.241, 5.994], [-6.529, 6.248, 5.737], [-6.287, 10.481, 5.892], [2.117, 6.252, 5.952], [-4.216, 10.641, 7.491], [0.042, 2.05, 7.566], [0.035, 6.524, 7.576], [-3.284, 6.275, 8.512], [-4.585, 8.544, 8.934], [-0.221, 4.181, 9.116], [-7.408, 8.214, 9.293], [-0.844, 8.631, 9.34], [-1.062, 6.29, 10.088], [-5.638, 6.773, 10.226], [-0.084, 1.855, 10.254], [-3.33, 9.493, 10.853], [2.452, 4.754, 11.41], [0.658, 7.073, 11.579], [-3.952, 11.646, 11.694], [-1.202, 8.737, 11.834], [-6.112, 9.416, 11.852], [-3.356, 6.653, 11.858], [-0.422, 3.973, 11.947], [-5.71, 7.023, 13.093], [-0.113, 1.522, 13.097], [-0.951, 6.3, 13.17], [-3.696, 9.112, 13.186], [1.916, 3.415, 13.252], [-2.849, 4.376, 13.242], [-6.052, 9.431, 14.553], [-3.323, 6.734, 14.558], [-0.484, 3.904, 14.562], [-3.922, 11.576, 14.602], [1.593, 5.972, 14.61], [-1.229, 8.805, 14.631], [-3.651, 9.126, 15.951], [1.958, 3.56, 15.942], [-0.84, 6.372, 15.906], [-5.722, 7.046, 15.939], [-0.156, 1.464, 15.906], [-2.95, 4.22, 15.924], [-6.083, 9.468, 17.316], [-0.507, 3.913, 17.28], [-3.28, 6.686, 17.302], [-3.98, 11.554, 17.303], [1.592, 5.987, 17.278], [-1.221, 8.783, 17.315], [-5.712, 7.05, 18.671], [-0.154, 1.46, 18.662], [-2.952, 4.25, 18.649], [-3.654, 9.116, 18.68], [1.936, 3.548, 18.662], [-0.855, 6.362, 18.652], [-3.971, 11.553, 20.03], [1.58, 5.986, 20.024], [-1.212, 8.806, 20.031], [-6.072, 9.475, 20.063], [-0.511, 3.918, 19.978], [-3.284, 6.689, 20.044], [-3.659, 9.109, 21.408], [1.932, 3.548, 21.391], [-0.852, 6.373, 21.382], [-5.714, 7.048, 21.434], [-0.153, 1.457, 21.396], [-2.963, 4.252, 21.368]]}}, {"contact_face": "(100)", "contact_strains_percent": [6.3, 6.3], "area_angstrom2": 87.2, "formula": "As20Ga47Rh51Sb25Zr15", "electron_barrier_eV": 0.25, "hole_barrier_eV": 0.16, "interface_energy_J_per_m2": -0.04, "rough_electron_barriers_at_the_semiconductors_upper_and_lower_faces_from_the_field_in_its_middle_eV": [0.17, 0.34], "k_mesh": [4, 4, 1], "largest_force_eV_per_angstrom": 0.086, "relaxation_settled": true, "thickest_mixed_layer_angstrom": 2.8, "contact_atoms": 66, "contact_atoms_over_3.6_angstrom_from_the_semiconductors": 29, "structure_from_the_learned_potential": {"lattice_angstrom": [[4.176, 8.351, 0.0], [-8.351, 4.176, 0.0], [0.154, 4.673, 38.337]], "species": ["Zr", "Rh", "Zr", "Rh", "Zr", "Rh", "Rh", "Rh", "Zr", "Zr", "Ga", "Rh", "Rh", "Rh", "Rh", "Rh", "Ga", "Ga", "Ga", "Rh", "Ga", "Rh", "Ga", "Sb", "Sb", "Rh", "Sb", "Rh", "Sb", "Rh", "Sb", "Ga", "Ga", "Ga", "Ga", "Ga", "As", "As", "As", "As", "As", "Ga", "Ga", "Ga", "Ga", "Ga", "Sb", "Sb", "Sb", "Sb", "Sb", "Ga", "Ga", "Ga", "Ga", "Ga", "As", "As", "As", "As", "As", "Ga", "Ga", "Ga", "Ga", "Ga", "Sb", "Sb", "Sb", "Sb", "Sb", "Ga", "Ga", "Ga", "Ga", "Ga", "As", "As", "As", "As", "As", "Ga", "Ga", "Ga", "Ga", "Ga", "Sb", "Sb", "Sb", "Sb", "Sb", "Ga", "Ga", "Ga", "Ga", "Ga", "As", "As", "As", "As", "As", "Ga", "Ga", "Ga", "Ga", "Ga", "Ga", "Sb", "Sb", "Rh", "Rh", "Sb", "Rh", "Rh", "Sb", "Rh", "Sb", "Rh", "Rh", "Zr", "Rh", "Rh", "Rh", "Zr", "Zr", "Zr", "Zr", "Rh", "Rh", "Rh", "Rh", "Rh", "Rh", "Rh", "Rh", "Rh", "Rh", "Rh", "Zr", "Zr", "Zr", "Zr", "Zr", "Rh", "Rh", "Rh", "Rh", "Rh", "Rh", "Rh", "Rh", "Rh", "Rh", "Rh", "Rh", "Rh", "Rh", "Rh"], "cartesian_positions_angstrom": [[-3.083, 10.315, -14.869], [-3.568, 7.501, -14.838], [-1.609, 1.396, -14.803], [-7.031, 4.962, -14.804], [-0.735, 7.114, -14.764], [-1.126, 4.193, -14.7], [-0.305, 9.957, -14.722], [2.313, 6.678, -14.637], [-4.102, 4.598, -14.651], [1.874, 3.82, -14.548], [3.91, 7.941, -13.095], [-2.874, 2.865, -12.872], [0.484, 5.745, -12.851], [1.272, 8.437, -12.759], [-2.25, 5.644, -12.653], [-6.027, 3.227, -12.679], [-1.3, 9.086, -12.58], [-6.699, 5.618, -12.516], [-4.069, 7.225, -12.509], [-4.191, 9.704, -12.493], [-0.493, 3.514, -12.344], [-6.302, 7.935, -11.775], [-4.133, 4.403, -11.456], [2.159, 6.499, -11.033], [-1.994, 1.515, -10.81], [-2.582, 8.064, -10.676], [-0.851, 6.097, -10.478], [-0.306, 10.37, -10.504], [-2.959, 10.706, -10.356], [0.425, 2.042, -10.352], [-5.224, 6.35, -9.899], [-0.034, 3.916, -8.862], [0.128, 0.292, -8.669], [-4.26, 3.637, -8.657], [-0.185, 8.71, -8.737], [-4.036, 8.412, -8.582], [-6.23, 4.179, -7.19], [2.074, 4.308, -7.365], [2.07, 8.331, -7.425], [-2.114, 4.104, -7.373], [-2.058, 8.332, -7.13], [-2.094, 10.459, -5.836], [-6.241, 6.36, -5.932], [2.081, 6.334, -5.944], [-2.09, 2.032, -5.963], [-2.093, 6.152, -5.911], [-4.176, 2.088, -4.326], [-4.176, 6.264, -4.326], [-4.176, 10.439, -4.326], [0.0, 2.088, -4.326], [0.0, 6.264, -4.326], [-4.176, 4.176, -2.748], [-4.176, 8.351, -2.748], [0.0, 0.0, -2.748], [0.0, 4.176, -2.748], [0.0, 8.351, -2.748], [-6.264, 4.176, -1.374], [2.088, 4.176, -1.374], [2.088, 8.351, -1.374], [-2.088, 4.176, -1.374], [-2.088, 8.351, -1.374], [-2.088, 10.439, 0.0], [-6.264, 6.264, 0.0], [2.088, 6.264, 0.0], [-2.088, 2.088, 0.0], [-2.088, 6.264, 0.0], [-4.176, 2.088, 1.579], [-4.176, 6.264, 1.579], [-4.176, 10.439, 1.579], [0.0, 2.088, 1.579], [0.0, 6.264, 1.579], [-4.176, 4.176, 3.158], [-4.176, 8.351, 3.158], [0.0, 0.0, 3.158], [0.0, 4.176, 3.158], [0.0, 8.351, 3.158], [-6.264, 4.176, 4.531], [2.088, 4.176, 4.531], [2.088, 8.351, 4.531], [-2.088, 4.176, 4.531], [-2.088, 8.351, 4.531], [-2.089, 10.44, 5.924], [-6.293, 6.256, 5.908], [2.091, 6.265, 5.898], [-2.076, 2.09, 5.925], [-2.079, 6.269, 5.891], [-4.179, 6.246, 7.444], [0.005, 6.243, 7.474], [-4.169, 2.167, 7.51], [-4.191, 10.412, 7.51], [0.001, 2.066, 7.544], [0.095, 8.38, 8.984], [-4.329, 8.291, 9.053], [-0.01, 4.189, 9.11], [-4.162, 12.465, 9.13], [-4.121, 4.26, 9.144], [-2.102, 8.164, 10.205], [2.086, 8.384, 10.469], [-6.194, 4.293, 10.506], [1.997, 4.058, 10.551], [-2.044, 4.14, 10.582], [1.994, 6.242, 11.697], [-2.194, 6.286, 11.853], [-1.959, 2.048, 12.1], [-6.953, 6.085, 12.142], [-2.291, 9.147, 12.376], [-5.209, 3.255, 12.544], [-4.345, 11.643, 13.843], [0.072, 7.91, 13.899], [-0.367, 1.68, 13.968], [1.901, 5.994, 14.06], [-5.175, 7.623, 14.06], [-2.528, 7.371, 14.072], [-3.454, 2.078, 14.059], [-3.262, 4.798, 14.315], [-5.992, 5.053, 14.296], [-0.076, 4.237, 14.371], [-2.146, 10.446, 14.369], [-1.805, 3.087, 16.152], [2.043, 8.56, 16.151], [-0.891, 8.835, 16.215], [-4.259, 6.352, 16.282], [-7.638, 3.84, 16.282], [-3.82, 9.277, 16.276], [1.187, 2.397, 16.402], [-4.832, 3.348, 16.379], [-1.342, 6.089, 16.407], [1.494, 5.386, 16.539], [0.364, 7.243, 18.077], [-2.242, 10.492, 18.124], [-0.594, 1.317, 18.08], [-3.01, 4.651, 18.086], [-5.49, 7.968, 18.131], [3.198, 6.788, 18.033], [-3.412, 1.72, 18.041], [-5.92, 5.063, 18.213], [-0.222, 4.168, 18.117], [-2.611, 7.644, 18.12], [1.963, 8.426, 19.967], [-4.616, 3.326, 19.954], [1.088, 2.619, 19.952], [-1.354, 5.917, 19.96], [-3.935, 9.319, 19.955], [1.531, 5.511, 19.923], [-0.909, 8.847, 19.95], [-7.69, 3.815, 19.958], [-1.812, 2.966, 19.959], [-4.212, 6.337, 19.946], [0.342, 7.23, 21.836], [-2.217, 10.479, 21.762], [-0.595, 1.313, 21.807], [-3.011, 4.635, 21.809], [-5.511, 8.012, 21.757], [3.178, 6.764, 21.857], [-3.424, 1.724, 21.884], [-5.909, 5.049, 21.657], [-0.159, 4.223, 21.776], [-2.656, 7.661, 21.773]]}, "structure_relaxed_in_r2scan": {"lattice_angstrom": [[4.176, 8.351, 0.0], [-8.351, 4.176, 0.0], [0.161, 4.662, 38.338]], "species": ["Zr", "Rh", "Zr", "Rh", "Zr", "Rh", "Rh", "Rh", "Zr", "Zr", "Ga", "Rh", "Rh", "Rh", "Rh", "Rh", "Ga", "Ga", "Ga", "Rh", "Ga", "Rh", "Ga", "Sb", "Sb", "Rh", "Sb", "Rh", "Sb", "Rh", "Sb", "Ga", "Ga", "Ga", "Ga", "Ga", "As", "As", "As", "As", "As", "Ga", "Ga", "Ga", "Ga", "Ga", "Sb", "Sb", "Sb", "Sb", "Sb", "Ga", "Ga", "Ga", "Ga", "Ga", "As", "As", "As", "As", "As", "Ga", "Ga", "Ga", "Ga", "Ga", "Sb", "Sb", "Sb", "Sb", "Sb", "Ga", "Ga", "Ga", "Ga", "Ga", "As", "As", "As", "As", "As", "Ga", "Ga", "Ga", "Ga", "Ga", "Sb", "Sb", "Sb", "Sb", "Sb", "Ga", "Ga", "Ga", "Ga", "Ga", "As", "As", "As", "As", "As", "Ga", "Ga", "Ga", "Ga", "Ga", "Ga", "Sb", "Sb", "Rh", "Rh", "Sb", "Rh", "Rh", "Sb", "Rh", "Sb", "Rh", "Rh", "Zr", "Rh", "Rh", "Rh", "Zr", "Zr", "Zr", "Zr", "Rh", "Rh", "Rh", "Rh", "Rh", "Rh", "Rh", "Rh", "Rh", "Rh", "Rh", "Zr", "Zr", "Zr", "Zr", "Zr", "Rh", "Rh", "Rh", "Rh", "Rh", "Rh", "Rh", "Rh", "Rh", "Rh", "Rh", "Rh", "Rh", "Rh", "Rh"], "cartesian_positions_angstrom": [[-3.081, 10.323, -14.908], [-3.559, 7.54, -14.797], [-1.616, 1.388, -14.823], [-7.026, 4.968, -14.804], [-0.728, 7.094, -14.776], [-1.152, 4.216, -14.696], [-0.279, 9.972, -14.708], [2.281, 6.667, -14.662], [-4.094, 4.611, -14.648], [1.856, 3.819, -14.597], [3.892, 7.899, -13.145], [-2.864, 2.89, -12.877], [0.469, 5.771, -12.83], [1.268, 8.476, -12.738], [-2.252, 5.64, -12.594], [-6.066, 3.219, -12.667], [-1.319, 9.089, -12.6], [-6.715, 5.616, -12.528], [-4.088, 7.182, -12.491], [-4.136, 9.659, -12.514], [-0.494, 3.534, -12.367], [-6.314, 7.943, -11.782], [-4.177, 4.395, -11.454], [2.218, 6.497, -11.097], [-1.978, 1.546, -10.822], [-2.558, 8.043, -10.667], [-0.813, 6.093, -10.432], [-0.3, 10.326, -10.526], [-2.952, 10.675, -10.343], [0.419, 2.086, -10.324], [-5.264, 6.369, -9.902], [-0.024, 3.946, -8.808], [0.124, 0.282, -8.672], [-4.248, 3.562, -8.667], [-0.187, 8.606, -8.789], [-4.031, 8.384, -8.577], [-6.224, 4.187, -7.2], [2.086, 4.321, -7.336], [2.065, 8.322, -7.418], [-2.121, 4.102, -7.358], [-2.041, 8.329, -7.127], [-2.092, 10.46, -5.84], [-6.24, 6.362, -5.926], [2.082, 6.344, -5.925], [-2.095, 2.023, -5.955], [-2.096, 6.152, -5.9], [-4.176, 2.088, -4.326], [-4.176, 6.264, -4.326], [-4.176, 10.439, -4.326], [0.0, 2.088, -4.326], [0.0, 6.264, -4.326], [-4.176, 4.176, -2.748], [-4.176, 8.351, -2.748], [0.0, 0.0, -2.748], [0.0, 4.176, -2.748], [0.0, 8.351, -2.748], [-6.264, 4.176, -1.374], [2.088, 4.176, -1.374], [2.088, 8.351, -1.374], [-2.088, 4.176, -1.374], [-2.088, 8.351, -1.374], [-2.088, 10.439, 0.0], [-6.264, 6.264, 0.0], [2.088, 6.264, 0.0], [-2.088, 2.088, 0.0], [-2.088, 6.264, 0.0], [-4.176, 2.088, 1.579], [-4.176, 6.264, 1.579], [-4.176, 10.439, 1.579], [0.0, 2.088, 1.579], [0.0, 6.264, 1.579], [-4.176, 4.176, 3.158], [-4.176, 8.351, 3.158], [0.0, 0.0, 3.158], [0.0, 4.176, 3.158], [0.0, 8.351, 3.158], [-6.264, 4.176, 4.531], [2.088, 4.176, 4.531], [2.088, 8.351, 4.531], [-2.088, 4.176, 4.531], [-2.088, 8.351, 4.531], [-2.088, 10.436, 5.925], [-6.289, 6.256, 5.911], [2.093, 6.262, 5.898], [-2.084, 2.086, 5.926], [-2.082, 6.271, 5.89], [-4.175, 6.248, 7.448], [0.003, 6.232, 7.463], [-4.175, 2.156, 7.519], [-4.19, 10.408, 7.508], [-0.003, 2.065, 7.531], [0.08, 8.353, 8.972], [-4.34, 8.29, 9.056], [-0.026, 4.18, 9.101], [-4.144, 12.47, 9.107], [-4.119, 4.256, 9.135], [-2.114, 8.166, 10.221], [2.092, 8.379, 10.424], [-6.198, 4.315, 10.486], [1.98, 4.052, 10.544], [-2.054, 4.11, 10.576], [1.984, 6.256, 11.69], [-2.25, 6.263, 11.856], [-1.969, 1.985, 12.087], [-6.935, 6.11, 12.154], [-2.304, 9.182, 12.393], [-5.237, 3.302, 12.569], [-4.383, 11.62, 13.88], [0.079, 7.919, 13.927], [-0.367, 1.647, 13.965], [1.876, 5.983, 14.057], [-5.178, 7.644, 14.062], [-2.522, 7.394, 14.084], [-3.422, 2.074, 14.094], [-3.252, 4.803, 14.279], [-5.959, 5.094, 14.314], [-0.108, 4.213, 14.313], [-2.155, 10.503, 14.366], [-1.776, 3.084, 16.161], [2.071, 8.598, 16.162], [-0.907, 8.852, 16.191], [-4.255, 6.352, 16.262], [-7.606, 3.877, 16.256], [-3.792, 9.269, 16.291], [1.178, 2.433, 16.407], [-4.803, 3.368, 16.37], [-1.369, 6.04, 16.423], [1.49, 5.38, 16.512], [0.368, 7.238, 18.031], [-2.229, 10.494, 18.088], [-0.592, 1.32, 18.071], [-3.014, 4.649, 18.089], [-5.481, 7.975, 18.106], [3.212, 6.794, 18.003], [-3.415, 1.724, 18.031], [-5.915, 5.082, 18.172], [-0.202, 4.175, 18.111], [-2.601, 7.628, 18.08], [1.954, 8.419, 19.962], [-4.655, 3.321, 19.954], [1.101, 2.62, 19.964], [-1.332, 5.925, 19.962], [-3.896, 9.315, 19.951], [1.566, 5.519, 19.909], [-0.929, 8.843, 19.93], [-7.677, 3.825, 19.927], [-1.801, 2.974, 19.96], [-4.233, 6.354, 19.934], [0.339, 7.211, 21.85], [-2.24, 10.501, 21.796], [-0.584, 1.295, 21.82], [-3.02, 4.624, 21.815], [-5.488, 8.019, 21.79], [3.194, 6.771, 21.878], [-3.438, 1.705, 21.872], [-5.897, 5.053, 21.686], [-0.154, 4.247, 21.803], [-2.645, 7.656, 21.792]]}}], "notes_on_the_results": {"notes": ["at electron barriers under 0.19 eV the Fermi level is inside r²SCAN's own conduction band, whose electrons may hold the barrier up", "in 3 of its 4 cells the two crystals have mixed, so the interface isn't abrupt: the barrier there is that of the mixed layer found, and not of the contact's own crystal and face, and the interface energy includes the heat of that reaction, as far as this thin cell and short search let it go", "the search could add or remove atoms at the chemical potentials given, as if from a reservoir, and the interface energy includes what that gained; had the two crystals been their only source, with pure elements left over or the alloy's proportions shifted, the same cells would give 0.50 J/m², or less if those elements reacted in turn", "along (001) this ordered alloy is a stack of pure planes, and the search tried only three of each face's four endings, so which parent compound's layer meets the contact, and a surplus of up to a plane, may come from that limit or from only a slight preference"]}, "run_times": ["structure search with the learned potential PET-MAD, 8 runs (119 to 190 atoms): 611 to 1,002 s each on 16 vCPUs (AMD EPYC).", "r²SCAN relaxation in our DFT code (190 atoms): 207 s on 60 vCPUs (AMD EPYC).", "r²SCAN single point in our DFT code (190 atoms): 437 s on 60 vCPUs (AMD EPYC).", "r²SCAN relaxation in our DFT code, 3 runs (119 to 158 atoms): 127 to 270 s each on 16 vCPUs (AMD EPYC).", "r²SCAN single point in our DFT code, 2 runs (119 to 133 atoms): 114 to 170 s each on 16 vCPUs (AMD EPYC).", "r²SCAN single point in our DFT code (158 atoms): 338 s on 60 vCPUs (Intel Xeon)."]}